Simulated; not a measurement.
{"formula": "Na6Mo10O33", "space_group": "P-1", "property": "effective masses", "method": {"name": "r²SCAN without spin–orbit coupling or phonons, as the bare bands' conductivity masses, averaged over each edge's carriers at 300 K", "program": "The DFT code and BoltzTraP2 26.3.1"}, "notes": ["A carrier's mass is the harmonic mean over directions.", "The distance to the next band is the least at one k-point, among the states within 0.1 eV of the edge.", "A density-of-states mass gives the effective density of states at 300 K, and can lie under the conductivity mass where a band isn't parabolic.", "Values are capped at 50 mₑ. A heavier mass is only rough, and the interpolation's noise can make it far too light.", "Coordinates of k are in the reciprocal axes of the conventional cell.", "The remaining notes are on the crystal's structure and ground state.", "In a wide-gap oxide of Ti, V, Nb, Ta, Mo or W, the gap in r²SCAN is typically 0 to 15% below the measured edge of absorption, by our tests."], "caution": "Some of these results are doubtful; see the notes after them.", "values": {"electron_mass_mₑ": 3.5, "electron_masses_by_direction_mₑ": {"along a": 1.2, "at 4° from the normal to the ac plane": 26, "at 13° from the normal to the ab plane": "over 50"}, "electron_density_of_states_mass_mₑ": 7.1, "effective_density_of_conduction_states_at_300_K_per_cm3": 4.8e+20, "conduction_bottom_at": "near k = (0.54, 0.42, 0.5)", "distance_to_the_next_conduction_band_eV": 0.0, "hole_mass_mₑ": 9.9, "hole_masses_by_direction_mₑ": {"at 16° from b": 6.5, "at 8° from a": 8.6, "at 7° from the normal to the ab plane": 32}, "hole_density_of_states_mass_mₑ": 6.8, "effective_density_of_valence_states_at_300_K_per_cm3": 4.5e+20, "valence_top_at": "zone-boundary point k = (0, 0, 0.5)", "distance_to_the_next_valence_band_eV": 0.0}, "structure": {"cell": {"a": 7.547, "b": 8.14, "c": 12.348, "alpha": 70.8, "beta": 70.85, "gamma": 80.2}, "sites": [["Na", "2i", 0.1247, 0.8699, 0.7558], ["Na", "2i", 0.3728, 0.5453, 0.2481], ["Na", "2i", 0.39, 0.1432, 0.2153], ["Mo", "2i", 0.0481, 0.2695, 0.5054], ["Mo", "2i", 0.1716, 0.4258, 0.6832], ["Mo", "2i", 0.2133, 0.1109, 0.9802], ["Mo", "2i", 0.2224, 0.5196, 0.9672], ["Mo", "2i", 0.451, 0.734, 0.4884], ["O", "1a", 0, 0, 0], ["O", "2i", 0.0185, 0.0642, 0.5997], ["O", "2i", 0.0108, 0.3466, 0.0085], ["O", "2i", 0.0347, 0.5803, 0.3746], ["O", "2i", 0.0954, 0.5736, 0.7639], ["O", "2i", 0.1855, 0.2498, 0.3677], ["O", "2i", 0.1707, 0.224, 0.7917], ["O", "2i", 0.1949, 0.6635, 0.5173], ["O", "2i", 0.1966, 0.0628, 0.1299], ["O", "2i", 0.2894, 0.4923, 0.0922], ["O", "2i", 0.2836, 0.309, 0.5342], ["O", "2i", 0.3578, 0.6744, 0.8497], ["O", "2i", 0.3509, 0.321, 0.9166], ["O", "2i", 0.3893, 0.972, 0.9269], ["O", "2i", 0.393, 0.8434, 0.5926], ["O", "2i", 0.4448, 0.887, 0.3563], ["O", "2i", 0.4321, 0.4711, 0.62]], "relaxed_in": "r²SCAN", "starting_structure": "a measured one from the Crystallography Open Database"}, "ground_state": {"method": "r²SCAN", "program": "dft", "energy_above_hull_meV_per_atom": 17, "magnetic_order": "none"}, "notes_on_the_results": {"notes": ["Electrons, whose edge lies at a point near k = (0.54, 0.42, 0.5): 1.23 mₑ along a, 26.2 at 4° from the normal to the ac plane and 51 at 13° from the normal to the ab plane, with a harmonic mean of 3.45. Their density-of-states mass, with all bands and valleys, is 7.15 mₑ. At the edge's own wavevector, the next band lies 0.04 eV higher. Among the states within 0.1 eV of the edge, that vertical distance falls to zero.", "The remaining notes are on the crystal's structure and ground state.", "The crystal's relaxation moved far from the starting structure."], "on_the_method": {"known_error": "We have no test on bands as narrow as its electrons' and holes', whose masses depend strongly on the functional, and whose real carriers often hop as small polarons."}}, "run_times": {"this_property": ["r²SCAN single point with band energies, 6 runs (49 atoms, 18 k-points): from 10 s (bands at 1 k-point) to 2.1 min (bands at 320 k-points) on 16 vCPUs, summing to 7.5 min.", "BoltzTraP2, band interpolation and Boltzmann transport (49 atoms, 21 bands, 555 irreducible k-points): 11 s on 4 vCPUs (AMD EPYC).", "Together these used 2.0 vCPU-hours."]}}